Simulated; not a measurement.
{"material": "amorphous Si₇₅P₁₈Al₇ oxide", "family": "silicate glasses and oxynitrides", "design": {"base": "Si", "second": "P", "second_percent": 18, "third": "Al", "third_percent": 7, "fourth": null, "fourth_percent": 0, "nitrogen": 0}, "nominal_atomic_percent": {"Al": 2.29, "O": 67.27, "P": 5.89, "Si": 24.55}, "method": "One cell of this glass, which learned potentials quenched from the melt and DFT then relaxed. One cell's values scatter about the glass's. Springs kept the hot anions from pairing. So fast a quench leaves more disorder than a real glass has, and the composition may really crystallise or unmix. VASP then calculated the cells in r²SCAN+rVV10 at one k-point, without spin. A cell counts as relaxed if no force is over 0.15 eV/Å. A learned potential proposes how the ions follow a strain or a field, and directions in which it slides are pinned. That can leave one cell's modulus a fifth too high. The moduli are Voigt's averages, an upper bound. Neighbours are counted within 1.32 times the cation's usual distance to its three nearest anions, and their means are over the cations. The mean bond length averages each kind of bond's median. The formation energy is from the elements' crystals and molecules, whose runs had their own cutoff and k-meshes, with no correction. The electrons' responses are plain r²SCAN's. The spectrum is of independent electrons on a finer mesh, with the empty bands raised by HSE06's shift. Tauc's line is fitted where α is 30,000 to 200,000 per cm, and no gap is given where it ends well below the cells' lowest transitions. The index is at 633 nm, from ε∞ in a finite field, with that spectrum's dispersion.", "check_against_measurements": {"summary": "Against measurements on dense films and bulk glasses of oxides and oxynitrides, this method's mean error, and its root-mean-square error in a change, were: density 1% low and 5% (45 cases); Young's modulus 18% low and 21% (29 cases); index 1% high and 3% (34 cases); dielectric constant κ 3% low and 37% (76 cases); Tauc gap 13% low and 23% (31 cases, and 1 with no value). Over amorphous materials of all sorts, they were 1% high and 2% for 50 bond lengths, and 1% high and 13% for 53 coordination numbers. No formation energy or thermal conductivity was compared.", "properties": {"density": {"bar": "met", "least_change_taken_as_resolved": "12%"}, "Young's modulus": {"bar": "missed, with an error in a change of 21% (23% among films), against a bar of 11% and 64% for predicting no change", "least_change_taken_as_resolved": "26%"}, "refractive index": {"bar": "missed, with an error in a change of 4.1% among films, against a bar of 3.5% and 19% for predicting no change", "least_change_taken_as_resolved": "7%"}, "dielectric constant κ": {"bar": "missed, with an error in a change of 37% (45% among films), against a bar of 15% and 90% for predicting no change", "least_change_taken_as_resolved": "57%"}, "Tauc gap": {"bar": "missed, with an error in a change of 23%, against a bar of 9% and 39% for predicting no change", "least_change_taken_as_resolved": "26%"}, "mean bond length": {"bar": "missed, with an error in a change of 2.7% among films, against a bar of 2% and 22% for predicting no change", "least_change_taken_as_resolved": "4%"}, "mean coordination number": {"bar": "missed, with an error in a change of 13% (15% among films), against a bar of 10% and 69% for predicting no change", "least_change_taken_as_resolved": "17%"}}}, "atoms_in_the_cell": {"Al": 2, "O": 68, "P": 6, "Si": 25}, "density_g_per_cm3": 2.176, "youngs_modulus_gpa": 63.366, "mean_coordination": 4.03, "mean_bond_length_angstrom": 1.614, "formation_energy_ev_per_atom": -2.84, "static_dielectric_constant": 3.892, "refractive_index": 1.453, "tauc_gap_ev": 7.93, "bulk_modulus_gpa": 45.936, "shear_modulus_gpa": 24.945, "electronic_dielectric_constant": 2.089, "hse06_gap_between_levels_at_gamma_ev": 6.196, "failures": [], "structure_from_the_learned_potential": {"cubic_cell_side_angstrom": 11.549, "positions_angstrom": {"Al": [[2.435, 3.234, 5.839], [3.759, 8.204, 8.417]], "O": [[9.43, 8.478, 10.068], [0.356, 9.04, 9.417], [7.674, 4.64, 0.17], [10.684, 6.971, 1.238], [10.915, 2.097, 1.681], [0.786, 0.59, 8.774], [10.005, 4.669, 10.552], [1.259, 0.173, 6.256], [9.213, 3.69, 7.005], [3.699, 4.854, 2.329], [9.406, 7.448, 3.559], [8.826, 2.556, 11.344], [2.142, 7.581, 8.639], [9.369, 9.227, 1.708], [4.669, 7.476, 9.639], [11.416, 11.095, 2.186], [8.158, 6.722, 1.431], [9.771, 1.298, 6.138], [10.914, 5.191, 5.659], [0.941, 8.043, 2.719], [6.37, 4.131, 6.969], [6.37, 7.217, 5.63], [4.461, 2.436, 2.707], [9.292, 0.176, 0.818], [7.864, 3.922, 9.357], [9.511, 3.292, 4.439], [5.559, 5.074, 9.293], [5.328, 4.155, 4.562], [4.004, 11.495, 3.411], [3.934, 10.007, 8.726], [10.145, 10.804, 9.323], [11.076, 9.932, 11.44], [0.202, 5.555, 3.226], [1.313, 9.335, 7.181], [7.604, 1.642, 7.637], [7.213, 11.52, 5.662], [1.191, 7.078, 5.118], [1.925, 1.297, 2.467], [8.591, 9.826, 4.345], [5.965, 6.417, 0.056], [5.491, 0.072, 7.622], [8.841, 7.919, 6.104], [11.118, 1.25, 10.89], [11.398, 1.406, 4.09], [1.855, 4.568, 5.002], [2.972, 1.954, 4.805], [4.208, 7.49, 4.078], [1.919, 9.61, 4.614], [9.964, 1.793, 8.689], [5.696, 2.062, 5.841], [11.32, 7.33, 7.609], [6.01, 6.912, 2.499], [8.815, 0.849, 3.74], [5.365, 9.587, 4.881], [3.679, 5.446, 11.187], [4.901, 9.225, 2.377], [3.663, 7.315, 1.603], [6.592, 11.118, 3.162], [3.964, 3.734, 6.633], [1.448, 2.642, 7.133], [11.001, 9.028, 4.832], [1.573, 5.97, 1.059], [3.181, 0.823, 8.055], [4.166, 8.023, 6.738], [8.285, 5.465, 5.365], [7.557, 6.197, 7.803], [6.274, 4.475, 2.124], [3.535, 10.641, 6.361]], "P": [[4.034, 11.131, 7.738], [10.512, 9.441, 10.054], [0.818, 8.164, 8.153], [5.312, 3.57, 6.002], [4.75, 7.694, 2.618], [8.701, 4.056, 10.755]], "Si": [[4.961, 6.122, 10.397], [0.314, 1.083, 2.567], [4.956, 3.975, 2.885], [5.029, 8.077, 5.422], [0.469, 6.612, 2.038], [1.936, 10.289, 6.059], [0.854, 8.415, 4.287], [6.89, 5.749, 1.201], [3.159, 5.803, 1.117], [6.886, 4.856, 8.42], [3.315, 1.431, 3.347], [9.986, 1.61, 0.432], [9.367, 7.6, 1.933], [1.598, 1.131, 7.526], [10.883, 0.71, 9.413], [9.462, 8.541, 4.746], [5.18, 10.41, 3.488], [0.666, 5.573, 4.784], [9.899, 1.726, 4.576], [7.829, 11.207, 4.196], [7.772, 6.715, 6.264], [6.533, 0.939, 6.698], [10.26, 10.47, 1.205], [9.508, 4.445, 5.591], [9.143, 2.132, 7.382]]}}, "structure_relaxed_by_dft": {"cubic_cell_side_angstrom": 11.571, "positions_angstrom": {"Al": [[2.438, 3.257, 5.867], [3.76, 8.217, 8.435]], "O": [[9.438, 8.514, 10.088], [0.325, 9.073, 9.402], [7.661, 4.616, 0.189], [10.712, 6.996, 1.235], [10.966, 2.09, 1.676], [0.771, 0.572, 8.762], [9.991, 4.74, 10.627], [1.264, 0.175, 6.247], [9.22, 3.682, 6.999], [3.703, 4.859, 2.365], [9.422, 7.472, 3.555], [8.877, 2.582, 11.36], [2.13, 7.628, 8.658], [9.391, 9.246, 1.701], [4.645, 7.478, 9.67], [11.447, 11.107, 2.183], [8.189, 6.716, 1.435], [9.783, 1.286, 6.14], [10.921, 5.2, 5.661], [0.951, 8.051, 2.72], [6.375, 4.146, 6.996], [6.387, 7.219, 5.636], [4.48, 2.447, 2.745], [9.33, 0.186, 0.811], [7.896, 3.946, 9.386], [9.531, 3.282, 4.44], [5.587, 5.095, 9.322], [5.351, 4.17, 4.595], [4.029, 11.528, 3.467], [3.941, 10.015, 8.721], [10.15, 10.836, 9.349], [11.093, 9.95, 11.448], [0.183, 5.579, 3.231], [1.309, 9.361, 7.183], [7.61, 1.636, 7.64], [7.193, 11.571, 5.635], [1.191, 7.085, 5.121], [1.946, 1.287, 2.498], [8.606, 9.847, 4.374], [5.997, 6.44, 0.05], [5.486, 0.061, 7.614], [8.87, 7.914, 6.106], [11.146, 1.257, 10.893], [11.42, 1.392, 4.093], [1.84, 4.565, 4.999], [2.988, 1.978, 4.84], [4.226, 7.486, 4.091], [1.928, 9.619, 4.613], [9.974, 1.797, 8.693], [5.677, 2.085, 5.885], [11.351, 7.348, 7.603], [6.035, 6.968, 2.493], [8.838, 0.836, 3.732], [5.384, 9.588, 4.894], [3.715, 5.44, 11.24], [4.87, 9.244, 2.402], [3.68, 7.31, 1.623], [6.613, 11.103, 3.147], [3.964, 3.783, 6.649], [1.458, 2.644, 7.153], [11.025, 9.043, 4.828], [1.584, 5.966, 1.078], [3.181, 0.8, 8.057], [4.179, 8.026, 6.759], [8.292, 5.46, 5.363], [7.587, 6.205, 7.808], [6.278, 4.517, 2.161], [3.54, 10.646, 6.359]], "P": [[4.036, 11.137, 7.734], [10.521, 9.471, 10.064], [0.811, 8.196, 8.154], [5.313, 3.593, 6.035], [4.759, 7.712, 2.634], [8.709, 4.082, 10.796]], "Si": [[4.976, 6.134, 10.429], [0.333, 1.072, 2.575], [4.969, 3.988, 2.924], [5.043, 8.08, 5.44], [0.47, 6.625, 2.038], [1.937, 10.309, 6.054], [0.861, 8.426, 4.291], [6.905, 5.765, 1.209], [3.171, 5.798, 1.142], [6.913, 4.873, 8.444], [3.333, 1.438, 3.386], [10.026, 1.623, 0.427], [9.387, 7.616, 1.928], [1.6, 1.127, 7.527], [10.901, 0.718, 9.416], [9.483, 8.558, 4.753], [5.189, 10.426, 3.507], [0.656, 5.581, 4.791], [9.917, 1.713, 4.574], [7.842, 11.223, 4.19], [7.791, 6.717, 6.263], [6.527, 0.942, 6.702], [10.287, 10.49, 1.2], [9.52, 4.442, 5.586], [9.151, 2.124, 7.382]]}}, "run_times": ["melt and quench on the learned potential PET-MAD-S 1.6 (with VASP's single points, to correct its pressure), 6 runs (97 to 101 atoms): 5,665 to 7,804 s each on 4 vCPUs (AMD EPYC).", "r²SCAN+rVV10 relaxation in VASP, 6 runs (97 to 101 atoms): 275 to 1,672 s each on 16 vCPUs (AMD EPYC, Intel Xeon).", "r²SCAN response to a field in VASP, 4 runs (97 to 101 atoms): 1,272 to 2,409 s each on 16 vCPUs (AMD EPYC).", "r²SCAN response to a field in VASP (again, by damped steps, as the Born charges had missed their sum rule), 2 runs (98 to 101 atoms): 1,337 to 2,002 s each on 16 vCPUs (Intel Xeon).", "r²SCAN+rVV10 force constants in VASP, 4 runs (97 to 101 atoms): 390 to 975 s each on 16 vCPUs (AMD EPYC, Intel Xeon).", "r²SCAN+rVV10 elastic constants in VASP, 6 runs (97 to 101 atoms): 513 to 1,623 s each on 16 vCPUs (AMD EPYC, Intel Xeon).", "HSE06 levels in VASP, 4 runs (97 to 101 atoms): 137 to 202 s each on 16 vCPUs (AMD EPYC, Intel Xeon).", "r²SCAN optical spectrum in VASP, 4 runs (97 to 101 atoms): 566 to 917 s each on 16 vCPUs (AMD EPYC)."]}